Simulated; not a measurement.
{"formula": "AuAl", "space_group": "Pnma", "property": "relaxed structure and formation energy", "method": {"name": "r²SCAN", "program": "our DFT code", "known_error": "On alloys and other crystals with few anions or none in our tests, it missed measured formation enthalpies by 0.05 eV per atom and volumes by 1.5% on average. Its competing phases and elements may have used one too. Put on one zero, their energies agreed within 0.13 meV per atom in nine of ten, but about one magnetic run in fifty ended in another state."}, "notes": ["The values with spin–orbit coupling rest on a further run, with no atom moved. All the others leave it out. In our tests on six compounds, our DFT code and VASP differed by 0.01 eV per atom on average in the coupling's effect on the formation energy.", "The hull is built from a list of measured and predicted phases of these elements, in the same method. Most of those were relaxed by a learned potential and then loosely by DFT, which in a few left the potential's cell as it was.", "In our tests the cohesive energies of 22 transition metals missed by 0.4 eV per atom on average, and a compound carries its elements' errors in proportion.", "The states at the Fermi level are averaged over about 0.1 eV.", "The formation energy is relative to fcc Au and fcc Al."], "structure": {"cell": {"a": 6.196, "b": 3.567, "c": 6.246}, "sites": [["Au", "4c", 0.0077, 0.25, 0.1875], ["Al", "4c", 0.1767, 0.25, 0.5737]], "relaxed_in": "r²SCAN", "before_relaxation": {"source": "a calculated one from the Materials Project", "space_group": "P2_1/m", "cell": {"a": 6.269, "b": 3.503, "c": 6.27, "beta": 91.52}, "sites": [["Au", "2e", 0.1868, 0.25, 0.4999], ["Au", "2e", 0.3111, 0.25, 0.9852], ["Al", "2e", 0.5622, 0.25, 0.3235], ["Al", "2e", 0.9217, 0.25, 0.822]]}}, "values": {"formation_energy_eV_per_atom": -0.404, "energy_above_hull_meV_per_atom": 5, "cohesive_energy_eV_per_atom": 3.91, "band_gap_eV": 0.0, "states_at_fermi_level_per_eV_per_atom": 0.23, "unenhanced_sommerfeld_coefficient_mJ_per_K2_per_mol_of_atoms": 0.55, "density_g_per_cm3": 10.77, "volume_Å3_per_atom": 17.26, "magnetic_order": "none", "formation_energy_with_spin_orbit_eV_per_atom": -0.436, "band_gap_with_spin_orbit_eV": 0.0, "states_at_fermi_level_with_spin_orbit_per_eV_per_atom": 0.24, "dimensions_of_bonding": 3, "is_polar": false, "nearest_neighbours_Å": {"Au–Al": 2.59}, "neighbours": {"Au": "6 Al at 2.59 to 2.74 Å and 2 Au at 2.95 Å", "Al": "6 Au at 2.59 to 2.74 Å and 2 Al at 2.97 Å"}, "lowest_mixture_of_other_formulas": [{"formula": "Au7Al4", "space_group": "P2_1/m", "share_of_atoms": 0.55, "formation_energy_eV_per_atom": -0.349, "structure_is_from": "our own calculations"}, {"formula": "AuAl2", "space_group": "Fm-3m", "share_of_atoms": 0.45, "formation_energy_eV_per_atom": -0.483, "structure_is_from": "the Materials Project"}], "energy_above_that_mixture_meV_per_atom": 5}, "measured": ["Measured on AuAl (phase not stated): band gap 0 eV (metallic, no gap).", "Measured on AuAl (monoclinic B31, P21/m): band gap 0 eV (metallic, no gap).", "Measured on AuAl (distorted MnP (B31) type, P21/m): density 11 g/cm³ (X-ray density, Guinier X-ray diffraction).", "Measured on AuAl (monoclinic B31, P21/m): density 10.7 g/cm³.", "Measured on AlAu (β): formation enthalpy -77.4 kJ/mol, or -0.401 eV/atom.", "Measured on AuAl (phase not stated): formation enthalpy -18.5 kcal/mol (298 K).", "Measured on AlAu (β): formation enthalpy -77.4 kJ/mol."], "notes_on_the_results": {"notes": ["DFT reaches this structure both by itself and after a learned potential has taken the relaxation's first steps. No distortion of lower symmetry was looked for, except any that an order of spins or orbitals brings, so the crystal may be unstable against one.", "The crystal's relaxation began in space group P2_1/m with 8 atoms in the primitive cell, and ended within 0.03 Å of the higher symmetry of space group Pnma.", "Another structure of this formula, one from the Materials Project in space group P2_1/m, is level with the crystal, and has nearly the same volume.", "The relaxed crystal is itself among the listed phases, one built by analogy with a form of AuGa.", "No lower state came from starting with parallel spins."]}, "run_times": {"relaxation_and_ground_state": ["Our DFT code, r²SCAN single point, 6 runs (8 atoms): from 7 s (224 k-points, light settings) to 21 s (224 k-points, spin-polarised, light settings) on 4 vCPUs, summing to 70 s.", "Our DFT code, r²SCAN relaxation, 5 runs (8 atoms): from 10 s (252 k-points, 5 steps) to 12 s (270 k-points, 13 steps) on 16 vCPUs (AMD EPYC), summing to 53 s.", "Our DFT code, r²SCAN relaxation (8 atoms, 108 k-points, 5 steps): 10 s on 4 vCPUs (AMD EPYC).", "Our DFT code, r²SCAN single point with band energies (8 atoms, 350 k-points, bands at 280 k-points): 8 s on 16 vCPUs (AMD EPYC).", "Our DFT code, r²SCAN single point with density of states (8 atoms, 128 k-points, 1,024-point k-mesh for the density of states): 12 s on 4 vCPUs (AMD EPYC).", "Our DFT code, r²SCAN+SOC single point with density of states (8 atoms, 128 k-points, 1,024-point k-mesh for the density of states): 16 s on 16 vCPUs (AMD EPYC).", "Together these used 27 vCPU-minutes."]}}